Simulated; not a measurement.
{"formula": "Zn4Se3S", "space_group": "R3m", "property": "vacancy", "of": {"defect": "Zn vacancy", "site": ["Zn", "3a", 0, 0, 0.2482], "charge": 0}, "method": {"name": "r²SCAN supercell, relaxed in a fixed cell", "program": "dft", "known_error": "In 25 pure metals the vacancy's energy was 0.3 eV from the measured one on average and up to 1.1 eV off, and five vacancies other than O's in compounds with a gap were 0.2 to 1.1 eV too low; no alloy or metallic compound was checked, and of magnetic compounds only two oxides, whose O vacancies were 0.3 and 0.9 eV too high."}, "notes": ["It is in a supercell of 64 atoms that repeats every 10.5 Å.", "In the compound the chemical potential of Zn is at most its element's, and wherever it is lower, the vacancy costs less by as much.", "This functional tends to spread holes that may really be localised, with a distortion and a deep level, and no starting structure was made to localise a single one.", "Only the neutral defect was calculated, though in a crystal with a gap a charged one may cost less.", "An element's sites are numbered in the order in which the structure lists them.", "The remaining notes are on the crystal's structure and ground state.", "The gap in r²SCAN is typically 20 to 30% too narrow, by our tests."], "structure": {"cell": {"a": 3.957, "c": 38.791}, "sites": [["Zn", "3a", 0, 0, 0], ["Zn", "3a", 0, 0, 0.2482], ["Zn", "3a", 0, 0, 0.4966], ["Zn", "3a", 0, 0, 0.7448], ["Se", "3a", 0, 0, 0.3114], ["Se", "3a", 0, 0, 0.5598], ["Se", "3a", 0, 0, 0.8081], ["S", "3a", 0, 0, 0.0602]], "relaxed_in": "r²SCAN", "starting_structure": "a calculated one from the Alexandria database"}, "values": {"formation_energy_with_its_atom_put_in_its_element_eV": 3.63, "the_same_with_no_atom_moved_eV": 3.88, "element_as": "hcp Zn (space group P6_3/mmc)", "change_of_net_moment_muB": 0.0}, "ground_state": {"method": "r²SCAN", "program": "dft", "energy_above_hull_meV_per_atom": 9, "magnetic_order": "none"}, "notes_on_the_results": {"notes": ["Of the sites that DFT relaxed, the cheapest is Zn2.", "Relaxing moves the nearest atoms: 4 Se by 0.15 Å inwards on average.", "The crystal's gap in r²SCAN is 1.91 eV, and the vacancy leaves 2.0 holes in the valence band or near it. Electrons or holes crowd the band of so small a cell, and an estimate of that, 0.05 eV, has been taken off the energy.", "A learned potential (PET-OMat) gave DFT its first guesses, and found no other low minimum by pushing the atoms around this vacancy. Six further starting structures for DFT, on three of the sites, had a new bond between two of the vacancy's anions. Those gave no clearly lower form. Also relaxed: Zn3 from its first guess, 0.06 eV higher (its largest move is Se's 0.17 Å); Zn1 from its first guess, 0.14 eV higher (its largest move is Se's 0.17 Å); Zn4, 0.24 eV higher (its largest move is Se's 0.13 Å); Zn2 from a starting structure with bonded anions, 0.38 eV higher; Zn3 from a starting structure with bonded anions, 0.41 eV higher; Zn2 from a starting structure with bonded anions, 0.46 eV higher; Zn3 from a starting structure with bonded anions, 0.46 eV higher; Zn1 from a starting structure with bonded anions, 0.46 eV higher."]}, "run_times": {"this_property": ["The learned potential PET-OMat, relaxations of a supercell with a vacancy (63 atoms, 4 defect positions): 40 s on 16 vCPUs (AMD EPYC).", "r²SCAN relaxation in a fixed cell, 4 runs (63 atoms, 6 k-points): from 83 s to 5.4 min (both of those: 4 steps) on 4 vCPUs, summing to 11 min.", "r²SCAN relaxation in a fixed cell, 7 runs (6 k-points): from 28 s (64 atoms, 5 steps) to 61 s (63 atoms, 6 steps) on 16 vCPUs (AMD EPYC), summing to 5.7 min.", "r²SCAN single point, 16 runs: from 12 s (8 atoms, 48 k-points) to 6.7 min (63 atoms, 18 k-points) on 4 vCPUs, summing to 40 min.", "r²SCAN single point, 13 runs (63 atoms): from 50 s to 75 s (both of those: 6 k-points, spin-polarised) on 16 vCPUs, summing to 13 min.", "Together these used 8.6 vCPU-hours.", "Its runs, timed or not, include those on the perfect crystal, but not any shared ones behind its element's energy."]}}